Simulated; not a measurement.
{"formula": "Mg2VN3", "space_group": "Cmc2_1", "property": "point defect", "of": {"defect": "interstitial H"}, "method": {"name": "HSE06 supercell at one k-point, with the atoms held where r²SCAN left them after a search in PBEsol, and corrected for its size", "program": "VASP 6.6.1, with our DFT code for the band gap and the permittivities, and pydefect 0.10.1 for the correction"}, "notes": ["Charges from +1 to −1 were calculated, in a supercell of 72 atoms whose images lie 9.8 Å apart. There, at one mean-value k-point, away from Γ, VASP relaxed twelve defect structures with PBEsol, and then, with r²SCAN, the best at each charge that the defect held. A relaxation stops, often at its first step in the second functional, once it is predicted to gain under 4 meV more in the first or 8 meV in the second, and that gain is counted. One that runs out of steps may have up to 50 meV left. The size correction (after Kumagai and Oba) uses a static permittivity of 10.4 to 14.4 by axis.", "Only its likeliest places were calculated, so a lower one may have been missed. Only the nearest neighbours are listed, so longer bonds may be left out.", "The remaining notes are on the crystal's structure and ground state.", "The gap in r²SCAN is typically 20 to 30% too narrow, by our tests."], "caution": "Some of these results are doubtful; see the notes after them.", "values": {"host_band_gap_eV": 3.06, "stable_charges": [1, 0], "transition_levels": [{"charges": "+1/0", "above_valence_band_eV": 2.14, "below_conduction_band_eV": 0.91}]}, "structure": {"cell": {"a": 9.849, "b": 5.788, "c": 5.05}, "sites": [["Mg", "8b", 0.1648, 0.1661, 0], ["V", "4a", 0, 0.3361, 0.4943], ["N", "4a", 0, 0.3641, 0.1296], ["N", "8b", 0.1484, 0.1839, 0.5824]], "relaxed_in": "r²SCAN", "starting_structure": "a calculated one from the Materials Project"}, "ground_state": {"method": "r²SCAN", "program": "our DFT code", "energy_above_hull_meV_per_atom": 0, "magnetic_order": "none"}, "notes_on_the_results": {"notes": ["VASP then ran HSE06 on four of the defect's structures and on the perfect cell, with the atoms held. Those are the states that were stable in r²SCAN or might become so, and the hybrid hasn't tested any other charge. The valence-band top is the perfect cell's highest level, moved by r²SCAN's step from its k-point to the true top, and the gap of 3.1 eV is HSE06's by our DFT code.", "As the Fermi level rises through the gap, the defect's charge goes from +1 to 0. (+1/0) lies 2.14 eV above the valence-band top and 0.91 eV below the conduction-band bottom. No negative state was found to be stable in the gap (though the crossing (0/−1) lies only 0.42 eV inside the conduction band).", "Counting from the valence-band top, the study from r²SCAN's energies, in the same gap, has (+1/0) at 2.44 eV; (0/−1) unsettled at 3.05 eV. That study's energy at a charge of 0 isn't plain r²SCAN's, whose self-interaction tends to spread a carrier. The trapped electron's energy is taken from its orbital, as calculated in the same structure without that carrier.", "At a charge of +1, it has 1 N at 1.05 Å. At a charge of 0, with one unpaired electron and 81% of the atoms' spin on one V, it has 1 N at 1.04 Å.", "With self-interaction taken out, the study in r²SCAN traps an electron 0.61 eV from the conduction-band bottom, at a charge of 0. Methods can differ by half an eV or more on such a carrier, even on one structure.", "HSE06 often makes so wide a gap too narrow, by a few tenths of an eV or, in the widest, by over 2 eV, so levels may lie further from one edge or both than is given, and one just inside the true gap may be missed."], "on_the_method": {"known_error": "This sort of defect wasn't checked systematically, but donors' levels deeper than 0.1 eV were 0.3 eV from measured ones on average, and anion vacancies' 0.5 eV."}}, "run_times": {"this_property": ["Our DFT code, r²SCAN single point (12 atoms, 72 k-points): 5 s on 4 vCPUs (Intel Xeon 6975P-C).", "Our DFT code, HSE06 single point with band energies (12 atoms, 64 k-points, bands at 4 k-points): 47 s on 16 vCPUs (Intel Xeon).", "Our DFT code, r²SCAN single point with band energies (12 atoms, 126 k-points, bands at 4 k-points): 15 s on 4 vCPUs (Intel Xeon).", "Our DFT code, r²SCAN DFPT Γ-point phonons, permittivity and Born charges with their ground state (12 atoms, 96 k-points, further k-points of its own for the field's response): 87 s on 4 vCPUs (Intel Xeon Platinum 8175M).", "pydefect, finite-size charge corrections, 19 runs: 2 to 3 s each on 4 vCPUs (AMD EPYC), summing to 40 s.", "Its runs, timed or not, include those on the perfect crystal, and the semilocal search for the defect's structures."]}}